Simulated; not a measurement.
{"formula": "ZnAl2O4", "space_group": "Fd-3m", "property": "the elastic constants, and the bulk, shear and Young's moduli", "method": {"name": "small strains, starting from the crystal as relaxed in vdW-DF3-opt2", "program": "VASP 6.6.1", "run_in": "vdW-DF3-opt2", "as_run": ["VASP strained the relaxed crystal, in vdW-DF3-opt2."], "in_general": "The cell is strained slightly along each independent direction, its atoms are relaxed, and the elastic constants are read from the stresses, in the ground state's own method and magnetic order. The moduli are Hill's means for a dense polycrystal at 0 K. They say how a perfect crystal gives at first, and nothing of when it yields or breaks. Our DFT code, VASP or ABINIT gives the forces and stresses, and our own scripts fit the constants to them. Outside our DFT code they also relax the atoms, and they correct VASP's stress for its cutoff."}, "notes": ["VASP strained the relaxed crystal, in vdW-DF3-opt2."], "values": {"bulk_modulus_in_GPa": 199, "shear_modulus_in_GPa": 104, "Young's_modulus_in_GPa": 266}, "structure": {"origin_choice": 2, "cell": {"a": 8.121}, "sites": [["Zn", "8a", 0.125, 0.125, 0.125], ["Al", "16d", 0.5, 0.5, 0.5], ["O", "32e", 0.2641, 0.2641, 0.2641]], "relaxed_in": "vdW-DF3-opt2", "starting_structure": "a measured one from the Crystallography Open Database"}, "notes_on_the_results": {"notes": ["Elastic constants in GPa (atoms relaxed under strains of about 1%): C₁₁ = 288, C₁₂ = 154, C₄₄ = 141.", "A polycrystal, by Hill's mean: bulk modulus 199 GPa, shear modulus 104 GPa, Young's modulus 266 GPa, Poisson's ratio 0.28."]}, "run_times": {"this_calculation": ["The learned potential PET-OMat, finite-difference Hessian to precondition DFT's relaxation, 3 runs (14 atoms): 10 to 12 s each on 4 vCPUs (Intel Xeon), summing to 34 s.", "VASP, vdW-DF3-opt2 relaxation in a fixed cell for the elastic constants, 3 runs (14 atoms, 5×5×5 k-mesh): from 39 s (1 step) to 2.6 min (3 steps) on 16 vCPUs (AMD EPYC), summing to 5.8 min.", "Together these used 96 vCPU-minutes."]}}